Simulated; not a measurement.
{"formula": "Y2CoS", "space_group": "Cmcm", "property": "orbital make-up of the electronic states", "method": {"name": "r²SCAN, with Löwdin's projections of the states", "program": "our DFT code", "known_error": "In our tests on 61 crystals, our DFT code and VASP agreed within 0.05 eV on a centre and 1 point on a share nine times in ten, but another choice of orbitals often changes a share by 10 to 60% of itself, and typically moves a centre by 0.1 eV, or by 0.3 for an early metal's d and 0.7 for a metal's p."}, "notes": ["Our DFT code projects the states on free atoms' orbitals, made orthogonal by Löwdin's method, and our own script averages over energy, so counts and shares are approximate.", "A shell's centre is the mean energy of the middle 80% of its filled states, over all its element's atoms, and its marks are the means around their 10% and 90% points. Its count includes its share of the bonds, so a formally empty shell has one too.", "Energies are from the Fermi level, and states are counted down to −12 eV, or −17 for Y 4d and S 3p. A shell may have gaps between its marks, so its centre is a mean and needn't be a level. Weight in a distant band can pull a mark far out, and the centre too.", "Densities of states are of both spins, and are converged to about 5%, except beside narrow peaks and in dips. Those at the Fermi level are averaged over about 0.1 eV, so beside a steep edge they take in its tail.", "The rest of the states lies in shells that aren't named, such as most elements' outer s, or in no orbital, as between the atoms. Most metals' empty p shells aren't projected on, so their neighbours' counts and shares take in part of that weight.", "The d shell of Y is wide enough to take in part of the neighbours' states, so its weight in the filled states and at the Fermi level can be too high.", "The remaining notes are on the crystal's structure and ground state.", "r²SCAN can give a metal moments that are too large, or that the real one lacks, and can choose the wrong order."], "values": {"filled_shells": {"Y 4d": {"electrons_per_atom": 2.1, "centre_eV": -2.66, "lower_mark_eV": -7.8, "upper_mark_eV": -0.5}, "Co 3d": {"electrons_per_atom": 7.8, "centre_eV": -2.21, "lower_mark_eV": -3.7, "upper_mark_eV": -0.8}, "S 3p": {"electrons_per_atom": 4.6, "centre_eV": -5.35, "lower_mark_eV": -6.4, "upper_mark_eV": -4.4}}, "states_at_the_fermi_level_per_eV_per_atom": 0.3, "mean_states_per_eV_per_atom_in_ranges_from_the_fermi_level": {"−1.5 to 0 eV": 0.69, "−0.3 to 0 eV": 0.31, "0 to 0.3 eV": 0.49, "0 to 1.5 eV": 0.77}, "shares_at_the_fermi_level_percent": {"Y 4d": 68, "Co 3d": 15, "S 3p": 4, "the rest": 13}, "states_at_the_fermi_level_per_eV_per_atom_of_its_element": {"Y 4d": 0.42, "Co 3d": 0.19, "S 3p": 0.043}}, "structure": {"cell": {"a": 3.949, "b": 22.398, "c": 3.87}, "sites": [["Y", "4c", 0, 0.0679, 0.25], ["Y", "4c", 0, 0.3139, 0.25], ["Co", "4c", 0, 0.4747, 0.25], ["S", "4c", 0, 0.1921, 0.25]], "relaxed_in": "r²SCAN", "starting_structure": "a calculated one from the Alexandria database"}, "ground_state": {"method": "r²SCAN", "program": "our DFT code", "energy_above_hull_meV_per_atom": 0, "magnetic_order": "antiferromagnetic"}, "notes_on_the_results": {"notes": ["Within 1.5 eV of the Fermi level the density of states, per eV and atom and averaged over about 0.1 eV, is highest (1.24) at −0.65 eV. It stays above half of that from −1.08 to −0.48 eV. Within 1.5 eV of the Fermi level it is lowest (0.30) at −0.15 eV."]}, "run_times": {"this_property": ["Our DFT code, r²SCAN single point with density of states (16 atoms, 180 k-points, 918-point k-mesh for the density of states, spin-polarised): 1.9 min on 16 vCPUs (AMD EPYC)."]}}